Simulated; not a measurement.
{"formula": "Li3MnSbO6", "space_group": "C2", "property": "effective masses", "method": {"name": "r²SCAN+U without spin–orbit coupling or phonons, as the bare bands' conductivity masses, averaged over each edge's carriers at 300 K", "program": "The DFT code and BoltzTraP2 26.3.1"}, "notes": ["A carrier's mass is the harmonic mean over directions.", "The distance to the next band is the least at one k-point, among the states within 0.1 eV of the edge.", "The masses are averaged over magnetic domains.", "The moments are held in their order, which a real crystal may have lost at 300 K. Another order, even of nearly the same energy, can halve or double a heavy mass.", "These masses can depend strongly on the U, and with the same U two codes differed by a quarter in one of our tests. Real carriers in such a crystal may hop as small polarons, which are left out.", "The remaining notes are on the crystal's structure and ground state.", "In our tests on oxides, the gap in r²SCAN with a U missed measured ones by 0.5 eV on average, and was about as often too wide as too narrow.", "r²SCAN+U can choose the wrong magnetic order, or give one to a crystal that really has none."], "caution": "Some of these results are doubtful; see the notes after them.", "values": {"electron_mass_mₑ": 4.9, "electron_masses_by_direction_mₑ": {"along b": 2.9, "at 13° from [101]": 5.2, "at 13° from [10−1]": 14}, "electron_density_of_states_mass_mₑ": 4.9, "effective_density_of_conduction_states_at_300_K_per_cm3": 2.7e+20, "distance_to_the_next_conduction_band_of_its_spin_eV": 0.23, "hole_mass_mₑ": 5.6, "hole_masses_by_direction_mₑ": {"along b": 4.1, "at 13° from [101]": 4.4, "at 13° from [10−1]": 14}, "hole_density_of_states_mass_mₑ": 6.6, "effective_density_of_valence_states_at_300_K_per_cm3": 4.2e+20, "distance_to_the_next_valence_band_of_its_spin_eV": 0.01}, "structure": {"cell": {"a": 5.118, "b": 8.776, "c": 5.128, "beta": 107.35}, "sites": [["Li", "2a", 0, 0, 0], ["Li", "2a", 0, 0.3255, 0], ["Li", "2b", 0, 0.4609, 0.5], ["Mn", "2b", 0, 0.1287, 0.5], ["Sb", "2b", 0, 0.7904, 0.5], ["O", "4c", 0.2012, 0.961, 0.725], ["O", "4c", 0.2283, 0.2821, 0.7104], ["O", "4c", 0.2423, 0.1356, 0.2841]], "relaxed_in": "r²SCAN+U (U = 1.7 eV on Mn)", "starting_structure": "a calculated one from the Open Quantum Materials Database"}, "ground_state": {"method": "r²SCAN+U", "program": "dft", "energy_above_hull_meV_per_atom": 48, "magnetic_order": "antiferromagnetic"}, "notes_on_the_results": {"notes": ["The magnetic cell is twice as large as the crystal's primitive cell. That folds the bands, so the next band can be the same one, brought from another wavevector.", "The remaining notes are on the crystal's structure and ground state.", "Another structure of this formula, one from OQMD in space group C2 too but with its atoms arranged differently, lies 8 meV per atom below the crystal."], "on_the_method": {"known_error": "We have no test on magnets or on bands as narrow as its electrons' and holes', whose masses depend strongly on the functional and the U, and whose real carriers often hop as small polarons."}}, "run_times": {"this_property": ["r²SCAN+U single point with band energies, 5 runs (22 atoms, 180 k-points, spin-polarised): from 35 s (bands at 8 k-points) to 96 s (bands at 320 k-points) on 16 vCPUs, summing to 5.7 min.", "BoltzTraP2, band interpolation and Boltzmann transport (22 atoms, 16 bands, 402 irreducible k-points): 16 s on 4 vCPUs (AMD EPYC).", "Together these used 93 vCPU-minutes."]}}